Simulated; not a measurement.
{"formula": "LiTl3Th2Te6", "space_group": "C2/m", "property": "orbital make-up of the electronic states", "method": {"name": "r²SCAN+rVV10, with Löwdin's projections of the states", "program": "our DFT code", "known_error": "In our tests on 61 crystals, our DFT code and VASP agreed within 0.05 eV on a centre and 1 point on a share nine times in ten, but another choice of orbitals often changes a share by 10 to 60% of itself, and typically moves a centre by 0.1 eV, or by 0.3 for an early metal's d and 0.7 for a metal's p."}, "notes": ["Our DFT code projects the states on free atoms' orbitals, made orthogonal by Löwdin's method, and our own script averages over energy, so counts and shares are approximate.", "A shell's centre is the mean energy of the middle 80% of its filled states, over all its element's atoms, and its marks are the means around their 10% and 90% points. Its count includes its share of the bonds, so a formally empty shell has one too.", "The shares of the highest filled and the lowest empty state are means over any states that are degenerate with them. Those within 0.3 eV can differ, since a flatter band nearby can outweigh that state.", "In reality the 5f states of Th are much changed by spin–orbit coupling and by correlation, which are left out, so their figures are only a rough guide.", "The rest of the states lies in shells that aren't named, such as most elements' outer s, or in no orbital, as between the atoms. Most metals' empty p shells aren't projected on, so their neighbours' counts and shares take in part of that weight.", "The d shell of Th is wide enough to take in part of the neighbours' states, so its weight in the filled states can be too high.", "The f shell of Th is empty in the free atom, so its count is mixed in from other states, and its weight in the filled states depends much on the projection.", "r²SCAN puts the empty f levels of Th too low, so their share of the lowest empty states can be too high.", "These states are calculated without spin–orbit coupling, which would split Te 5p, Th 5f, Th 6d and Tl 6p.", "The remaining notes are on the crystal's structure and ground state.", "The gap in r²SCAN+rVV10 is typically 20 to 30% too narrow, by our tests.", "With spin–orbit coupling a gap in r²SCAN+rVV10 is usually too narrow, so it needn't be nearer the real one than the gap without."], "structure": {"cell": {"a": 7.767, "b": 13.463, "c": 8.492, "beta": 107.64}, "sites": [["Li", "2a", 0, 0, 0], ["Tl", "2d", 0, 0.5, 0.5], ["Tl", "4h", 0, 0.1666, 0.5], ["Th", "4g", 0, 0.3334, 0], ["Te", "4i", 0.263, 0, 0.7836], ["Te", "8j", 0.2418, 0.1686, 0.2204]], "relaxed_in": "r²SCAN+rVV10", "starting_structure": "a calculated one from the Alexandria database"}, "values": {"filled_shells": {"Tl 6s": {"electrons_per_atom": 1.9, "centre_eV": -4.9, "lower_mark_eV": -6.0, "upper_mark_eV": -1.2}, "Tl 6p": {"electrons_per_atom": 1.0, "centre_eV": null, "lower_mark_eV": null, "upper_mark_eV": -1.5}, "Th 6d": {"electrons_per_atom": 2.4, "centre_eV": null, "lower_mark_eV": null, "upper_mark_eV": -1.3}, "Th 5f": {"electrons_per_atom": 0.6, "centre_eV": -1.45, "lower_mark_eV": -4.1, "upper_mark_eV": -0.7}, "Te 5s": {"electrons_per_atom": 1.7, "centre_eV": -10.6, "lower_mark_eV": -11.3, "upper_mark_eV": -9.2}, "Te 5p": {"electrons_per_atom": 4.5, "centre_eV": -2.11, "lower_mark_eV": -3.9, "upper_mark_eV": -1.0}}, "shares_within_0.3_eV_of_the_valence_band_top_percent": {"Te 5p": 56, "Tl 6s": 20, "Th 5f": 17, "Th 6d": 2, "Tl 6p": 2, "Te 5s": 1, "the rest": 1}, "shares_within_0.3_eV_of_the_conduction_band_bottom_percent": {"Th 6d": 49, "Th 5f": 27, "Tl 6p": 8, "Te 5p": 7, "Te 5s": 1, "the rest": 8}, "shares_of_the_highest_filled_state_percent": {"Te 5p": 56, "Th 5f": 21, "Tl 6s": 21, "Te 5s": 1, "the rest": 1}, "shares_of_the_lowest_empty_state_percent": {"Th 6d": 39, "Th 5f": 25, "Tl 6p": 15, "Te 5p": 6, "Te 5s": 2, "Tl 6s": 1, "the rest": 13}}, "ground_state": {"method": "r²SCAN+rVV10", "program": "our DFT code", "energy_above_hull_meV_per_atom": 11, "magnetic_order": "none"}, "notes_on_the_results": {"notes": ["Part of Tl 6p lies far down, among the s bands, which pull its lower mark down to −10.7 eV, and can pull its centre too, which comes out at −3.93 eV, so neither is given as a value.", "Part of Th 6d lies far down, among the s bands, which pull its lower mark down to −9.6 eV, and can pull its centre too, which comes out at −3.07 eV, so neither is given as a value.", "Energies are from the valence-band top, and states are counted down to −12 eV, or −17 for Tl 6s, Tl 6p, Th 6d, Te 5s and Te 5p. A shell may have gaps between its marks, so its centre is a mean and needn't be a level. Weight in a distant band can pull a mark far out, and the centre too."]}, "run_times": {"this_property": ["Our DFT code, r²SCAN+rVV10 single point with density of states (12 atoms, 48 k-points, 567-point k-mesh for the density of states): 61 s on 16 vCPUs (Intel Xeon)."]}}